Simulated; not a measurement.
{"formula": "BaLa2PtO5", "space_group": "P4/mbm", "property": "point defect", "of": {"defect": "Pt vacancy"}, "method": {"name": "DD-RSH-CAM supercell at one k-point, with the atoms held where r²SCAN left them after a search in PBEsol, and corrected for its size", "program": "VASP 6.6.1, with our DFT code for the band gap and the permittivities, and pydefect 0.10.1 for the correction", "known_error": "This sort of defect wasn't checked systematically, but donors' levels deeper than 0.1 eV were 0.4 eV from measured ones on average, and anion vacancies' 0.2 eV."}, "notes": ["Charges from +2 to −2 were calculated, in a supercell of 72 atoms whose images lie 11.4 Å apart. There, at one mean-value k-point, away from Γ, VASP relaxed 21 defect structures with PBEsol, and then, with r²SCAN, the best at each charge that the defect held. A relaxation stops, often at its first step in the second functional, once it is predicted to gain under 4 meV more in the first or 8 meV in the second, and that gain is counted. One that runs out of steps may have up to 50 meV left. The size correction (after Kumagai and Oba) uses a static permittivity of 27 to 31 by axis.", "The remaining notes are on the crystal's structure and ground state.", "In our tests on compounds of Rh, Ir, Pd, Pt or Au with oxygen or a halogen, the gap in r²SCAN was typically 30 to 50% narrower than HSE06's, which may itself be too wide.", "With spin–orbit coupling a gap in r²SCAN is usually too narrow, so it needn't be nearer the real one than the gap without."], "caution": "Some of these results are doubtful; see the notes after them.", "values": {"host_band_gap_eV": 4.59, "stable_charges": null, "transition_levels": [{"charges": "+2/0", "above_valence_band_eV": null, "below_conduction_band_eV": null}, {"charges": "0/-2", "above_valence_band_eV": 1.2, "below_conduction_band_eV": 3.39}]}, "structure": {"cell": {"a": 6.908, "c": 5.945}, "sites": [["Ba", "2a", 0, 0, 0], ["La", "4h", 0.1753, 0.6753, 0.5], ["Pt", "2d", 0, 0.5, 0], ["O", "2b", 0, 0, 0.5], ["O", "8k", 0.3586, 0.8586, 0.2464]], "relaxed_in": "r²SCAN", "starting_structure": "a measured one from the Crystallography Open Database"}, "ground_state": {"method": "r²SCAN", "program": "our DFT code", "energy_above_hull_meV_per_atom": 0, "magnetic_order": "none"}, "notes_on_the_results": {"notes": ["VASP then ran DD-RSH-CAM on four of the defect's structures and on the perfect cell, with the atoms held. Those are the states that were stable in r²SCAN or might become so, and the hybrid hasn't tested any other charge. The valence-band top is the perfect cell's highest level, moved by r²SCAN's step from its k-point to the true top, and the gap of 4.6 eV is DD-RSH-CAM's by our DFT code. These values leave out spin–orbit coupling, which narrows the ground state's gap by 0.14 eV. DD-RSH-CAM's share of exact exchange falls from 100% at short range to 19% at long range, which is the inverse of the crystal's electronic permittivity, and is half way between at 0.3 Å. Where a band edge is made of d levels whose shell isn't full, DD-RSH-CAM's gap can be far too wide: by 1 to 3 eV in the monoxides from MnO to NiO (Liu et al., 2020, J. Phys.: Condens. Matter 32, 015502). In our tests it is 0.7 eV too wide in TiO₂, whose shell is empty, and in LiCoO₂, whose cobalt has no moment, it is 6.5 eV where HSE06 gives 4.2.", "As the Fermi level rises through the gap, the defect's charge seems to go from +2 to 0, then −2. (+2/0) isn't settled: at a charge of +1, its electron might trap itself in so polar a crystal, and no distortion that would trap it was calculated. Whatever that state's energy, the charges +2 and 0 cross 1.04 eV above the valence-band top and 3.55 eV below the conduction-band bottom. The charge of 0 may not be stable at all, since the state at a charge of +1 may lie lower. (0/−2) lies 1.20 eV above the valence-band top and 3.39 eV below the conduction-band bottom. It takes more than one electron at once (negative U), and there the charge −1 lies 0.25 eV higher.", "Counting from the valence-band top, the study from r²SCAN's energies, in HSE06's gap of 3.7 eV, has (+2/−1) unsettled at 0.14 eV; (−1/−2) at 0.56 eV. That puts (−1/−2) 3.11 eV below HSE06's conduction-band bottom. That study's energy at a charge of −1 isn't plain r²SCAN's, whose self-interaction tends to spread a carrier. The trapped hole's energy is taken from its orbital, as calculated in the same structure without that carrier.", "At a charge of −2, its 4 nearest O (at first 2.01 Å away) move about 0.15 Å outwards. At a charge of 0, its 4 nearest O (at first 2.01 Å away) move by up to 0.1 Å outwards and 0.3 Å inwards, and two O have formed a bond of 1.52 Å. At a charge of +2, its 4 nearest O (at first 2.01 Å away) move about 0.35 Å inwards, and 4 atoms have between them formed 2 O–O bonds of 1.51 Å.", "At a charge of 0, DD-RSH-CAM leaves a force of 1.0 eV/Å, net of any in the perfect cell, on an atom, so that state might gain up to some tenths of an eV by relaxing. With self-interaction taken out, the study in r²SCAN traps a hole 0.56 eV from the valence-band top, at a charge of −1. Methods can differ by half an eV or more on such a carrier, even on one structure.", "At a charge of +1 at least one starting structure didn't settle, or rearranged the whole cell, and is left out. At a charge of 0 or above, the vacancy's holes can bond the anions around it in many ways. So further starting structures brought those anions together, or moved one towards the empty site. The most promising new structures, if any, were also relaxed in r²SCAN, and count where it finds them clearly lower. A still lower one isn't ruled out. Much of the conduction-band bottom lies on La, whose 4f levels r²SCAN misplaces, so the defect's levels are less sure than usual."]}, "run_times": {"this_property": ["Our DFT code, r²SCAN DFPT permittivity and Born charges with their ground state (18 atoms, 36 k-points, further k-points of its own for the field's response): 19 s on 16 vCPUs (AMD EPYC).", "Our DFT code, RPA@r²SCAN dielectric matrix at one q-point with its ground state (18 atoms, 2 k-points, 1,183 empty bands, 150 eV screening cutoff): 22 s on 16 vCPUs (AMD EPYC).", "Our DFT code, DD-RSH-CAM single point (18 atoms, 36 k-points): 52 s on 16 vCPUs (AMD EPYC).", "Our DFT code, DD-RSH-CAM's screened stand-in single point with band energies (18 atoms, 36 k-points, bands at 4 k-points): 2.1 min on 16 vCPUs (AMD EPYC).", "Our DFT code, r²SCAN single point (18 atoms, 36 k-points): 10 s on 4 vCPUs (AMD EPYC).", "Our DFT code, HSE06 single point with band energies (18 atoms, 36 k-points, bands at 4 k-points): 2.1 min on 16 vCPUs (AMD EPYC).", "Our DFT code, r²SCAN single point with band energies (18 atoms, 5×5×5 k-mesh, bands at 4 k-points): 15 s on 4 vCPUs (AMD EPYC).", "Our DFT code, r²SCAN DFPT Γ-point phonons, permittivity and Born charges with their ground state (18 atoms, 36 k-points, further k-points of its own for the field's response): 43 s on 16 vCPUs (AMD EPYC).", "pydefect, finite-size charge corrections, 23 runs: 2 to 3 s each on 4 vCPUs (AMD EPYC), summing to 57 s.", "Its runs, timed or not, include those on the perfect crystal, and the semilocal search for the defect's structures."]}}